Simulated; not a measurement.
{"formula": "SrAu5Si2Bi", "space_group": "P4/mmm", "property": "Bader charges", "method": {"name": "r²SCAN, with Bader's analysis of the density", "program": "our DFT code", "known_error": "In our tests on over 100 crystals, our DFT code's and VASP's mean charges of an element differed by 0.01 e in the median, and by about 0.3 e at most, in perchlorates, where our DFT code's match a calculation with all the electrons."}, "notes": ["Sites are numbered by element in the order of the structure's list, and are given only where an element's atoms differ by 0.05 e or more.", "A Bader charge is not an oxidation state: in a salt it's usually smaller, and in an alloy it also counts how the atoms share the space.", "Our own script averages the atoms' charges, and gives any maximum of the density on a bond between two like atoms of a non-metal or metalloid to those atoms.", "Electrons between the atoms, as in an electride, count as an atom's unless the density has a maximum there.", "The values leave out spin–orbit coupling."], "values": {"mean_charges_e": {"Sr": 1.53, "Au": -0.88, "Si": 1.08, "Bi": 0.7}, "charges_of_unlike_sites_e": {"Au1": -1.41, "Au2": -0.74}, "mean_basin_volumes_Å3": {"Sr": 21.4, "Au": 28.7, "Si": 12.7, "Bi": 24.3}}, "structure": {"cell": {"a": 4.622, "c": 10.041}, "sites": [["Sr", "1a", 0, 0, 0], ["Au", "1c", 0.5, 0.5, 0], ["Au", "4i", 0, 0.5, 0.3097], ["Si", "2h", 0.5, 0.5, 0.2352], ["Bi", "1b", 0, 0, 0.5]], "relaxed_in": "r²SCAN", "starting_structure": "a calculated one from the Alexandria database"}, "ground_state": {"method": "r²SCAN", "program": "our DFT code", "energy_above_hull_meV_per_atom": 112, "magnetic_order": "none"}, "run_times": {"this_property": ["Our DFT code, r²SCAN single point with Bader charges (9 atoms, 432 k-points): 40 s on 4 vCPUs (Intel Xeon)."]}}